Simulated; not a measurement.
{"material": "amorphous Hf₅₁La₄₀Y₉ oxide", "family": "amorphous high-κ oxides", "design": {"base": "Hf", "second": "La", "second_percent": 40, "third": "Y", "third_percent": 9, "fourth": null, "fourth_percent": 0, "nitrogen": 0}, "nominal_atomic_percent": {"Hf": 18.51, "La": 14.52, "O": 63.7, "Y": 3.27}, "method": "One cell of this glass, which learned potentials quenched from the melt and DFT then relaxed. One cell's values scatter about the glass's. Springs kept the hot anions from pairing. So fast a quench leaves more disorder than a real glass has, and the composition may really crystallise or unmix. VASP then calculated the cells in r²SCAN+rVV10 at one k-point, without spin. A cell counts as relaxed if no force is over 0.15 eV/Å. A learned potential proposes how the ions follow a strain or a field, and directions in which it slides are pinned. That can leave one cell's modulus a fifth too high. The moduli are Voigt's averages, an upper bound. Neighbours are counted within 1.32 times the cation's usual distance to its three nearest anions, and their means are over the cations. The mean bond length averages each kind of bond's median. The formation energy is from the elements' crystals and molecules, whose runs had their own cutoff and k-meshes, with no correction. The electrons' responses are plain r²SCAN's. The spectrum is of independent electrons on a finer mesh, with the empty bands raised by HSE06's shift. Tauc's line is fitted where α is 30,000 to 200,000 per cm, and no gap is given where it ends well below the cells' lowest transitions. The index is at 633 nm, from ε∞ in a finite field, with that spectrum's dispersion.", "check_against_measurements": {"summary": "Against measurements on dense films and bulk glasses of oxides and oxynitrides, this method's mean error, and its root-mean-square error in a change, were: density 1% low and 5% (45 cases); Young's modulus 18% low and 21% (29 cases); index 1% high and 3% (34 cases); dielectric constant κ 3% low and 37% (76 cases); Tauc gap 13% low and 23% (31 cases, and 1 with no value). Over amorphous materials of all sorts, they were 1% high and 2% for 50 bond lengths, and 1% high and 13% for 53 coordination numbers. No formation energy or thermal conductivity was compared.", "properties": {"density": {"bar": "met", "least_change_taken_as_resolved": "12%"}, "Young's modulus": {"bar": "missed, with an error in a change of 21% (23% among films), against a bar of 11% and 64% for predicting no change", "least_change_taken_as_resolved": "26%"}, "refractive index": {"bar": "missed, with an error in a change of 4.1% among films, against a bar of 3.5% and 19% for predicting no change", "least_change_taken_as_resolved": "7%"}, "dielectric constant κ": {"bar": "missed, with an error in a change of 37% (45% among films), against a bar of 15% and 90% for predicting no change", "least_change_taken_as_resolved": "57%"}, "Tauc gap": {"bar": "missed, with an error in a change of 23%, against a bar of 9% and 39% for predicting no change", "least_change_taken_as_resolved": "26%"}, "mean bond length": {"bar": "missed, with an error in a change of 2.7% among films, against a bar of 2% and 22% for predicting no change", "least_change_taken_as_resolved": "4%"}, "mean coordination number": {"bar": "missed, with an error in a change of 13% (15% among films), against a bar of 10% and 69% for predicting no change", "least_change_taken_as_resolved": "17%"}}}, "known_limit": "In the comparison with measurements, five of nine films with much La or Zr had a calculated κ of 1.6 to 1.8 times the measured one, though two of LaLuO₃ had a third too little. So a rise in κ that comes from adding either may not be real.", "atoms_in_the_cell": {"Hf": 19, "La": 15, "O": 65, "Y": 3}, "density_g_per_cm3": 7.6, "youngs_modulus_gpa": 94.525, "mean_coordination": 6.432, "mean_bond_length_angstrom": 2.279, "formation_energy_ev_per_atom": -3.746, "static_dielectric_constant": 18.987, "refractive_index": 2.048, "tauc_gap_ev": 5.348, "bulk_modulus_gpa": 94.027, "shear_modulus_gpa": 35.471, "electronic_dielectric_constant": 4.076, "hse06_gap_between_levels_at_gamma_ev": 5.083, "failures": [], "structure_from_the_learned_potential": {"cubic_cell_side_angstrom": 11.458, "positions_angstrom": {"Hf": [[0.303, 11.174, 4.893], [0.881, 3.95, 10.088], [1.239, 10.491, 7.947], [0.326, 5.505, 4.275], [2.321, 11.218, 2.272], [6.217, 2.034, 6.575], [2.005, 5.781, 1.057], [2.036, 0.448, 10.645], [10.913, 7.363, 6.535], [5.245, 5.728, 5.766], [8.432, 8.747, 0.785], [6.846, 10.221, 9.898], [4.466, 8.541, 7.581], [3.668, 11.165, 5.274], [2.294, 6.097, 7.262], [5.53, 5.891, 2.584], [5.507, 1.466, 9.744], [7.008, 5.321, 10.878], [3.805, 3.056, 0.834]], "La": [[0.149, 2.954, 6.866], [9.031, 0.087, 7.321], [7.397, 8.261, 4.474], [7.347, 2.718, 1.306], [3.447, 3.159, 4.113], [4.08, 8.091, 10.933], [3.1, 7.88, 3.856], [0.088, 8.115, 10.096], [5.654, 10.902, 1.906], [4.352, 4.514, 9.078], [10.093, 0.256, 11.302], [8.681, 4.693, 5.427], [7.75, 7.439, 8.458], [9.622, 5.706, 1.283], [0.075, 2.483, 2.529]], "O": [[2.741, 9.211, 8.426], [8.573, 7.621, 2.493], [2.832, 4.413, 11.015], [3.082, 10.48, 0.536], [5.412, 7.828, 3.282], [3.766, 6.628, 1.625], [7.162, 1.545, 8.344], [5.038, 3.819, 2.223], [4.833, 2.449, 8.129], [10.912, 5.118, 6.092], [11.063, 9.127, 7.563], [1.086, 6.618, 2.683], [4.864, 9.971, 6.242], [3.595, 1.427, 2.07], [5.711, 8.509, 9.224], [3.734, 7.325, 6.069], [9.661, 1.145, 9.288], [0.213, 5.061, 0.181], [10.799, 3.854, 8.906], [10.682, 1.285, 4.262], [1.133, 9.831, 3.299], [7.598, 0.907, 5.612], [0.828, 0.477, 1.191], [2.135, 0.629, 8.676], [6.141, 7.241, 6.779], [0.616, 10.43, 10.044], [7.209, 4.997, 8.901], [6.932, 0.596, 11.078], [6.785, 1.174, 2.731], [7.714, 9.843, 8.112], [7.199, 10.074, 3.297], [10.267, 4.522, 3.295], [8.978, 6.883, 6.667], [10.477, 7.891, 0.711], [1.976, 0.839, 4.125], [0.523, 6.698, 8.164], [3.724, 1.614, 10.821], [5.673, 3.313, 10.981], [3.727, 4.712, 6.605], [8.625, 3.973, 11.128], [5.221, 6.106, 10.812], [6.478, 9.261, 0.285], [0.88, 2.116, 10.752], [7.164, 5.251, 1.517], [1.909, 7.295, 11.167], [4.576, 1.468, 5.46], [0.001, 0.392, 6.789], [3.61, 6.757, 8.6], [6.376, 3.951, 6.094], [1.336, 6.853, 5.562], [9.481, 1.732, 1.734], [10.066, 10.108, 4.594], [10.483, 7.203, 4.483], [1.928, 4.316, 8.369], [2.249, 3.869, 2.003], [5.116, 11.059, 9.359], [1.244, 3.731, 4.647], [6.776, 5.824, 4.295], [8.88, 9.738, 10.509], [9.276, 2.96, 6.802], [8.205, 6.943, 10.957], [1.979, 10.333, 5.987], [9.451, 10.24, 1.729], [3.857, 10.313, 3.493], [4.122, 5.511, 4.076]], "Y": [[10.746, 8.681, 2.876], [8.762, 3.149, 9.01], [8.658, 0.279, 3.54]]}}, "structure_relaxed_by_dft": {"cubic_cell_side_angstrom": 11.4, "positions_angstrom": {"Hf": [[0.311, 11.074, 4.87], [0.872, 3.97, 9.98], [1.247, 10.384, 7.916], [0.328, 5.458, 4.275], [2.323, 11.183, 2.274], [6.234, 1.989, 6.479], [1.913, 5.81, 1.033], [2.039, 0.446, 10.581], [10.853, 7.296, 6.523], [5.253, 5.742, 5.678], [8.326, 8.831, 1.005], [6.832, 10.139, 9.884], [4.53, 8.513, 7.546], [3.65, 11.137, 5.264], [2.324, 6.114, 7.254], [5.455, 5.953, 2.384], [5.463, 1.412, 9.666], [6.942, 5.311, 10.92], [3.749, 3.093, 0.788]], "La": [[0.122, 2.905, 6.803], [9.009, 0.027, 7.233], [7.388, 8.202, 4.428], [7.278, 2.67, 1.297], [3.472, 3.201, 4.092], [4.022, 8.119, 10.928], [3.065, 7.882, 3.856], [11.37, 8.071, 10.086], [5.572, 10.866, 1.828], [4.353, 4.404, 8.931], [10.083, 0.264, 11.241], [8.63, 4.691, 5.315], [7.737, 7.375, 8.451], [9.572, 5.678, 1.281], [0.096, 2.48, 2.536]], "O": [[2.756, 9.101, 8.358], [8.581, 7.503, 2.525], [2.815, 4.482, 10.924], [3.123, 10.423, 0.544], [5.413, 7.849, 3.221], [3.501, 6.786, 1.773], [7.118, 1.482, 8.278], [4.968, 3.856, 2.173], [4.81, 2.364, 8.012], [10.872, 5.069, 6.085], [10.966, 9.071, 7.559], [0.891, 6.594, 2.635], [4.879, 9.973, 6.224], [3.567, 1.461, 2.042], [5.72, 8.396, 9.232], [3.738, 7.31, 6.071], [9.614, 1.139, 9.201], [0.163, 5.107, 0.089], [10.709, 3.813, 8.831], [10.632, 1.241, 4.24], [1.16, 9.767, 3.289], [7.545, 0.763, 5.532], [0.859, 0.496, 1.16], [2.171, 0.581, 8.61], [6.164, 7.284, 6.675], [0.623, 10.369, 10.0], [6.857, 5.085, 8.918], [6.856, 0.613, 11.04], [6.758, 1.117, 2.767], [7.71, 9.745, 8.101], [7.372, 9.843, 2.782], [10.215, 4.46, 3.306], [8.932, 6.77, 6.662], [10.379, 7.88, 0.743], [1.976, 0.828, 4.118], [0.539, 6.655, 8.156], [3.706, 1.622, 10.738], [5.598, 3.332, 10.894], [3.72, 4.708, 6.526], [8.52, 3.953, 11.013], [5.319, 6.231, 0.205], [6.372, 9.231, 0.282], [0.906, 2.135, 10.662], [7.233, 5.1, 1.618], [1.858, 7.308, 11.067], [4.566, 1.493, 5.399], [0.033, 0.36, 6.761], [3.712, 6.672, 8.609], [6.334, 3.916, 5.974], [1.342, 6.819, 5.54], [9.423, 1.725, 1.716], [10.002, 10.004, 4.636], [10.395, 7.124, 4.509], [1.917, 4.286, 8.264], [2.182, 3.902, 1.968], [5.066, 10.939, 9.321], [1.25, 3.686, 4.627], [6.764, 5.874, 4.238], [8.799, 9.72, 10.581], [9.137, 2.914, 6.72], [8.153, 6.911, 10.927], [1.98, 10.229, 5.947], [9.645, 10.224, 1.764], [3.872, 10.292, 3.485], [4.126, 5.548, 4.005]], "Y": [[10.77, 8.55, 2.869], [8.683, 3.091, 8.936], [8.682, 0.224, 3.432]]}}, "run_times": ["melt and quench on the learned potential PET-MAD-S 1.6 (with VASP's single points, to correct its pressure), 6 runs (99 to 102 atoms): 8,210 to 12,075 s each on 4 vCPUs (AMD EPYC).", "r²SCAN+rVV10 relaxation in VASP, 6 runs (99 to 102 atoms): 423 to 8,536 s each on 16 vCPUs (AMD EPYC, Intel Xeon).", "r²SCAN response to a field in VASP, 4 runs (99 to 102 atoms): 2,946 to 6,048 s each on 16 vCPUs (AMD EPYC, Intel Xeon).", "r²SCAN+rVV10 force constants in VASP, 4 runs (99 to 102 atoms): 989 to 5,699 s each on 16 vCPUs (AMD EPYC, Intel Xeon).", "r²SCAN+rVV10 elastic constants in VASP, 6 runs (99 to 102 atoms): 2,252 to 5,189 s each on 16 vCPUs (AMD EPYC, Intel Xeon).", "HSE06 levels in VASP, 4 runs (99 to 102 atoms): 387 to 619 s each on 16 vCPUs (AMD EPYC, Intel Xeon).", "r²SCAN optical spectrum in VASP, 4 runs (99 to 102 atoms): 773 to 1,973 s each on 16 vCPUs (AMD EPYC, Intel Xeon)."]}